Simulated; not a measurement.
{"formula": "Ni2ZnAl", "space_group": "P4/mmm", "property": "optical response and colour of a metal", "method": {"name": "r²SCAN", "program": "dft", "known_error": "In our tests on 21 metals, its reflectance near 633 nm missed the measured one by 4 percentage points in the median, but by 19 to 28 in copper, TiN and AuAl₂, and in an earlier test by 38 in VN."}, "notes": ["The spectrum is that of independent particles, without local fields or spin–orbit coupling. The free electrons' damping isn't calculated, but taken as 0.1 eV. The transitions between bands are smeared by 0.1 eV, and their lifetimes, which would smooth peaks and dips, are left out.", "A reflectance is a flat surface's at normal incidence, and the colour is that of its mirror reflection in daylight. They and ε are means over polarisations. The film is free-standing and has that mean ε, and the sunlight is AM1.5G. The sphere is far smaller than the wavelength, and a value for a range is a mean over photon energy. The dip is the lowest clear local minimum from 390 to 750 nm, and its place is only rough.", "The lowest plasmon is taken as the first energy at which ε₁ rises through zero with an ε₂ under 2, or under 5 if that zero is sharp. The strongest peak of energy loss can lie far higher. Over 8 eV ε₁ often grazes zero, so the plasmon can be many eV wide, and another zero could have counted. Its energy hasn't been tested against measurement."], "structure": {"cell": {"a": 2.853, "c": 5.723}, "sites": [["Ni", "2g", 0, 0, 0.2553], ["Zn", "1c", 0.5, 0.5, 0], ["Al", "1d", 0.5, 0.5, 0.5]], "relaxed_in": "r²SCAN", "starting_structure": "a calculated one from the Alexandria database"}, "values": {"unscreened_plasma_energy_of_free_electrons_eV": 6.34, "polarisation_of_plasmon_and_onset": "none, as they are those of the mean ε", "lowest_plasmon_eV": 16.63, "interband_onset_eV": null, "reflectance_percent": {"450 nm": 40, "550 nm": 49, "633 nm": 55, "650 nm": 57}, "permittivity_at_633_nm": {"ε1": -5.0, "ε2": 11}, "dip_in_reflectance": {"wavelength_nm": 400, "reflectance_percent": 29}, "interband_ε2": {"0.5 eV": 34, "0.75 eV": 11, "1 eV": 8.9, "1.25 eV": 9.6, "1.5 eV": 10, "2 eV": 9.9, "3 eV": 5.9, "5 eV": 7.5}, "plasmonic_quality_−ε1/ε2_at_633_nm": 0.47, "colour_CIELAB": {"L*": 76, "a*": 0, "b*": 11, "C*": 11}, "sunlight_absorbed_by_an_opaque_piece_percent": 36, "daylight_through_a_10_nm_film_percent": 40, "width_of_hyperbolic_range_eV": 0.0, "absorption_of_a_small_sphere_in_water_um2_per_um3": {"400 to 700 nm": 28, "700 to 1350 nm": 6.8}, "mean_interband_ε2_from_800_to_2500_nm": 12}, "ground_state": {"method": "r²SCAN", "program": "dft", "energy_above_hull_meV_per_atom": 0, "magnetic_order": "none"}, "notes_on_the_results": {"notes": ["The mean ε₁ first rises through zero at 2.89 eV, but with an ε₂ of 6.5 that is too damped to count as a plasmon. The lowest zero that is sharp, or has little loss, is the plasmon at 16.63 eV.", "Up to 8 eV, the mean ε₂ of the transitions between bands has local peaks of 11 at 1.7 eV, 14 at 4.4 eV and 8.7 at 6.0 eV. It is already over 1 at 0.3 eV, the lowest energy that is looked at, so no onset is given. A clear window, in which it stays under 1 just above the plasmon, is looked for only where the plasmon lies under 5 eV.", "Between 0.5 and 5 eV, a small sphere of it in water absorbs with its most prominent peak at 2.88 eV, where its cross-section for each volume is 37 μm² per μm³ and ε is 0.03 + 6.1i. By 5 eV that cross-section has risen further, to 67. The sphere's plasmon needs ε₁ near −3.5 and a small ε₂.", "From 4.31 eV to 4.55 eV, ε₁ is negative for one polarisation and positive for another, and that is the widest of several such stretches. But to count as hyperbolic it has to be larger in size than ε₂ in both, and no such range is 0.05 eV wide. Within that stretch it comes nearest at 4.41 eV, where ε is 5.3 + 14i across c and −5.3 + 15i along c."]}, "run_times": {"this_property": ["r²SCAN single point with independent-particle optics (4 atoms, 1,210 k-points, 26 empty bands): 9.2 min on 4 vCPUs (AMD EPYC)."]}}